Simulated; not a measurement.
{"step": "(CH3)3CN* → CH3C(CH2)(CH3)N* + H*", "face": "β-Mo₂N(001)", "about": "Part of a network of reactions for the thermal atomic layer deposition of Mo2N on itself. The slab was cut from the crystal at rev-vdW-DF2's lattice (a = 4.244, c = 7.987 Å), and is 10.3 Å thick, with its lowest 67% of atoms held and Mo and N outermost. In rev-vdW-DF2 it had the lowest surface energy of 12 endings with the film's own formula, of 8 low-index faces that aren't polar, each in its smallest cell. In rev-vdW-DF2's tests of this slab with Cl, CO and an adatom, a finer k-mesh than the energies' moved an energy of adsorption by up to 0.03 eV (1.3%), a wider cell (where the site was the same) by 0.01 eV (0.4%), and more held layers by 0.01 eV (0.6%), where the percentages are of those energies' mean size. In rev-vdW-DF2 3.5% of the bulk crystal's phonon modes are imaginary, down to 125i cm⁻¹, so it may distort, though this slab didn't. By that functional's static energies this ending would take up more N wherever the film is stable, so a lone fragment here binds to a face that would probably be partly covered. Vibrations are taken on a rigid slab, so by the reduced mass the stretch of a bond to one of its N, other than H's, can be a quarter or more too low. The film is taken to be this form of the crystal, though it may grow in another, or be amorphous.", "method": "Plane-wave PAW DFT in our DFT code. rev-vdW-DF2 made the structures and vibrations, from starts that learned potentials proposed, and r²SCAN+rVV10, optB88-vdW and RPBE are single points on those structures. optB88-vdW is close kin to rev-vdW-DF2, so their agreement shows little, and RPBE has no dispersion, so it binds large fragments too weakly. A star marks what is adsorbed. Each fragment is alone in its cell on a clean face, where a film that grows is crowded and rough. Energies are electronic, with no zero-point energy unless they say so. The slab is Mo72N36, with its lowest 72 atoms held, in a cell of 1.08 nm² by 27.5 Å, with a dipole correction. Its k-mesh is 2×2 shifted for structures and 3×3 shifted for energies, which are extrapolated from a Gaussian smearing of 0.2 eV. Each energy had a search for lower electronic states. rev-vdW-DF2's also tested for a magnet, and the other methods have spin only where it found one. Wavenumbers are with the slab held still, so by the reduced mass the stretch of a bond to one of its atoms is too low, by up to about half where that atom is much the lighter. Reactants and products are each at their lowest found, and apart, from runs that aren't among those timed here. Atoms count as bonded within 1.22 times the sum of their covalent radii plus 0.1 Å, and hollows of different stacking aren't told apart.", "search": "The learned potential PET-MAD began 18 scans and 40 guesses with the bonds half made, and refined the lowest, which it also tried at 24 other places. Another learned potential climbed from 32 copies of the lowest tops. DFT tried 2 of the lowest paths, and a lower one may exist. Moves between sites and conformers are taken to be faster than the step. One calculator jumped between all these structures, which is the likely cause of any warning on its trajectory's energy.", "known_errors": ["Against 15 barriers of small molecules on Ru, Rh, Ir and NiAl, derived from measurements (three are those of functionals that match molecular beams, one of them RPBE), the mean absolute error was 0.41 eV (46% of the mean size) in rev-vdW-DF2, 0.50 (55%) in r²SCAN+rVV10, 0.35 (39%) in optB88-vdW and 0.16 (18%) in RPBE. On average rev-vdW-DF2 put the 7 from the gas 0.56 eV (77%) too low, the 5 splittings on the surface 0.29 eV (31%) too low and the 3 recombinations 0.28 eV (22%) too high. In rev-vdW-DF2, 29 differences between them of over 0.2 eV (0.87 on average) were 58% off, and 86% had the right sign. So rev-vdW-DF2 missed our pass mark (0.2 eV and 25%, with differences under 50% off and 85% right in sign). RPBE met it. Trends between faces are barely tested. No measured case had a halogen, a precursor or a large ligand, or was on Mo or a silicide.", "A random 162 steps were searched again on PET-MAD alone, about three times as hard and from another seed. In rev-vdW-DF2 its top was over 0.1 eV lower (about 14% of a typical barrier) in 24, and that much higher in 11. Only 10 of the lower ones were converged saddles that lead to the products, and those were at most 0.5 eV lower.", "As a test of the program alone, VASP made r²SCAN+rVV10 single points on the same structures for 1099 steps of smaller fragments without spin. Its barriers differed from our DFT code's by a mean 0.004 eV (0.6% of their mean size), and by at most 0.03."], "outcome": "The top is a saddle that was converged on DFT's forces, with a negative curvature along its mode. DFT relaxations from its two sides gave the structures before and after it. Those could stop at 0.05 eV/Å, so either may be a shelf and no true minimum.", "top_above_the_reactants_eV": {"rev-vdW-DF2": 0.8, "r²SCAN+rVV10": 0.85, "optB88-vdW": 0.88, "RPBE": 0.95, "range": "0.15 eV, 17% of their mean size (0.08 eV without RPBE)"}, "reaction_energy_eV": {"rev-vdW-DF2": -0.08, "r²SCAN+rVV10": -0.05, "optB88-vdW": 0.02, "RPBE": 0.13, "range": "0.21 eV, of values near zero (0.10 eV without RPBE)", "signs": "differ, but only by RPBE's"}, "rates": {"about": "By transition-state theory, at kT/h over the highest in free energy of the top and the two sides, with no tunnelling, diffusion or count of equivalent paths. Where two fragments meet, a constant is per site, and is to be multiplied by both coverages. The adsorbate's atoms vibrate harmonically on a rigid slab, with imaginary modes and those under 50 cm⁻¹ raised to that, which understates the entropy of what is loosely bound.", "°C": [200, 300, 400], "forward": {"rev-vdW-DF2_zero_point_change_to_the_top_eV": -0.16, "rev-vdW-DF2_prefactor_over_the_top_at_300_°C_per_s": "2.8e+12", "log10_rate_constant_per_s": {"rev-vdW-DF2": [5.5, 6.8, 7.7], "r²SCAN+rVV10": [5.0, 6.3, 7.3], "optB88-vdW": [4.7, 6.1, 7.1], "RPBE": [3.9, 5.4, 6.5], "range": [1.6, 1.4, 1.2], "range_without_RPBE": [0.8, 0.7, 0.6]}}, "backward": {"rev-vdW-DF2_zero_point_change_to_the_top_eV": 0.03, "rev-vdW-DF2_prefactor_over_the_top_at_300_°C_per_s": "1.5e+13", "log10_rate_constant_per_s": {"rev-vdW-DF2": [3.5, 5.2, 6.4], "r²SCAN+rVV10": [3.2, 4.9, 6.2], "optB88-vdW": [3.7, 5.4, 6.5], "RPBE": [4.0, 5.6, 6.8], "range": [0.8, 0.7, 0.6], "range_without_RPBE": [0.5, 0.5, 0.3]}}}, "in_rev-vdW-DF2": {"apart": {"(CH3)3CN*": "N to 4 Mo", "CH3C(CH2)(CH3)N*": "C to 1 Mo; N to 4 Mo", "H*": "H to 4 Mo"}, "along_the_path": {"before": {"eV_against_the_top_on_the_structures_mesh": -0.8, "parting_C6–H7_Å": 1.1, "bonded": "N to 4 Mo"}, "top": {"eV_against_the_top_on_the_structures_mesh": 0.0, "parting_C6–H7_Å": 1.5, "bonded": "C to 1 Mo; H to 1 Mo; N to 4 Mo"}, "after": {"eV_against_the_top_on_the_structures_mesh": -0.88, "parting_C6–H7_Å": 2.96, "bonded": "C to 1 Mo; H to 4 Mo; N to 4 Mo"}}, "at_the_top": {"bonds_to_the_slab_Å": {"C6–Mo(s)": [2.33], "H7–Mo(s)": [1.78], "N14–Mo(s)": [2.21, 2.23, 2.23, 2.31]}, "own_bonds_Å": {"C1–C5": 1.53, "C5–C6": 1.57, "C5–C10": 1.53, "C5–N14": 1.5}, "bader_charge_e": -1.18, "bader_charges_e": {"C1": 0.0, "C5": 0.33, "C6": -0.2, "C10": 0.0, "N14": -1.19}, "work_function_eV": {"clean": 4.15, "with_it": 3.63}, "d_band_centre_of_the_bonded_atoms_when_clean_eV": -0.3, "largest_move_of_a_slab_atom_Å": 0.21, "wavenumbers_cm-1": "966i 63 102 115 200 222 245 290 307 358 374 410 509 551 597 748 798 849 902 926 975 1096 1102 1147 1158 1249 1338 1355 1393 1409 1423 1430 1440 1715 2878 2879 2954 2957 2962 2992 2998 3011", "structure_Å": "C1 0.00 0.00 2.92; H2 0.80 0.75 2.87; H3 0.37 -0.92 2.42; H4 -0.20 -0.24 3.97; C5 -1.26 0.52 2.23; C6 -2.38 -0.58 2.19; H7 -3.12 -1.46 1.22; H8 -3.31 -0.20 2.64; H9 -2.06 -1.47 2.75; C10 -1.75 1.78 2.94; H11 -2.00 1.57 3.99; H12 -2.67 2.17 2.45; H13 -0.98 2.57 2.90; N14 -0.97 0.82 0.80; Mo(s) -2.38 -0.59 -0.14; Mo(s) 0.49 2.27 -0.26; Mo(s) -2.29 2.28 -0.26; Mo(s) 0.48 -0.50 -0.26"}}, "run_times": ["a search for a fragment's poses with the learned potential PET-MAD (122 atoms): 793 s on 16 vCPUs (AMD EPYC).", "a search for a step's saddles with the learned potential PET-MAD (122 atoms): 1,464 s on 16 vCPUs (Intel Xeon).", "rev-vdW-DF2 search for a saddle and its ends in our DFT code, with the learned potential PET-MAD choosing the steps (122 atoms): 1,042 s on 16 vCPUs (AMD EPYC).", "rev-vdW-DF2 relaxation of a slab in our DFT code (108 atoms): 56 s on 16 vCPUs (AMD EPYC).", "rev-vdW-DF2 single point on a slab in our DFT code, with a search for lower electronic states, 3 runs (108 to 122 atoms): 31 to 1,487 s each on 16 vCPUs (AMD EPYC, Intel Xeon).", "r²SCAN+rVV10 single point on a slab in our DFT code, with a search for lower electronic states, 2 runs (108 to 122 atoms): 227 to 307 s each on 16 vCPUs (AMD EPYC).", "optB88-vdW single point on a slab in our DFT code, with a search for lower electronic states, 2 runs (108 to 122 atoms): 95 to 147 s each on 16 vCPUs (Intel Xeon).", "RPBE single point on a slab in our DFT code, with a search for lower electronic states, 2 runs (108 to 122 atoms): 73 to 122 s each on 16 vCPUs (AMD EPYC, Intel Xeon).", "searches for saddles and their ends with a learned potential, and not DFT (122 atoms): 27 s on one shared H100.", "rev-vdW-DF2 force constants of an adsorbate by finite differences in our DFT code, 3 runs (122 atoms): 486 to 877 s each on 16 vCPUs (AMD EPYC)."]}